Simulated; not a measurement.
{"property": "capture of carriers at a defect's level", "host": "monoclinic HfO₂", "formula": "HfO2", "space_group": "P2_1/c", "defect": "Al on a site of Hf next to Mg on a site of Hf", "symbol": "Al_Hf–Mg_Hf", "level": "(0/-1)", "series": ["Capture at the levels of Al_Hf–Mg_Hf in monoclinic HfO₂", "Capture at the (0/-1) level of Al_Hf in monoclinic HfO₂, alone and with a neighbouring defect", "Capture at the (0/-1) level of Mg_Hf in monoclinic HfO₂, alone and with a neighbouring defect"], "method": "Every value is calculated by DFT, and not measured, in our plane-wave PAW DFT code. Each is under its method's name: the screened hybrid HSE06; DD-r²SCAN, which is r²SCAN with a share of 1/ε∞ = 0.22 of unscreened exact exchange; the middle-range hybrid HISS; or plain r²SCAN, whose gap is too narrow. The cell has 144 sites, on r²SCAN's lattice, with one mean-value k-point and smooth cutoffs centred on 510 eV (HSE06 and HISS) and 540 eV (DD-r²SCAN and r²SCAN). Each charge's start came from a search of many sites, shapes and spins in r²SCAN and HSE06, on an earlier build. HSE06 relaxed those starts. To find two states that a downhill path joins, one charge's structure is then given the other charge and relaxed. Each method relaxed both states at those spins, and followed each along the line through the minima, with closed shells kept unpolarised. Lower electronic states were searched for at both minima's structures, and not at the other points. The points take a looser SCF tolerance than the default, which moved a test's energy by under 0.2 meV. Where the carrier leaves its orbital on the defect, the difference of the two curves is extended as a straight line. Levels have Kumagai and Oba's correction (Phys. Rev. B 89, 195205), and count from that method's own band edges. The ions beyond the cell are added, as a second vibration that a point charge displaces, to the relaxation energies, Huang–Rhys factors, light, barriers and cross-sections. Cross-sections follow Alkauskas, Yan and Van de Walle (Phys. Rev. B 90, 075202), on each method's anharmonic curves. All take HSE06's electron–phonon coupling with the bands within 26 meV of the edge, uncorrected for the cell's charge, and a point charge's Sommerfeld factor at HSE06's harmonic mean mass. That analysis is by our own code. There is no spin–orbit coupling, dispersion term, vibrational entropy or narrowing of the gap by vibrations.", "lab_check": {"result": "This kind missed most of the marks that were set before it was compared with measurements. Only its levels passed. The figures are HSE06's, mostly for Si, Ge and GaN, and no gate oxide or silicon nitride was checked.", "levels": "Passed in HSE06 and DD-r²SCAN, and missed in the other two. 55 of 57 were found, and missed by 0.13 eV on average (10% of the gap), and by up to 0.67. DD-r²SCAN's missed by 0.13, HISS's by 0.18 and r²SCAN's by 0.28. Differences within a host missed by 0.14 eV, which is 90% of their mean size, though those over 0.2 eV had the right sign in 93% of pairs. The only three in oxides (Ga₂O₃ and ZnO) were all about 0.4 eV too shallow (34 to 71% of their depth). HSE06's gaps of GaN and AlN are 8% too narrow, and the other hybrids' 5 to 16% too wide. Oxides' gaps may be further off.", "relaxation_energies": "Missed. 20 were too large by 0.17 eV on average (53% of the measured mean), as an offset and not a factor, and the other hybrids' were larger still. In GaN about 0.07 eV of that comes from how the measured ones are defined. Changes within a host were good to 28%, and those over 0.1 eV had the right sign in 96% of pairs. Ten phonon energies were 37% too low, largely as they leave out the ions beyond the cell.", "light": "Missed. All 16 energies were too low, by 0.45 eV on average (17%; DD-r²SCAN's missed by 12% and HISS's by 11%) and by up to 1.3 in ZnO, though changes over 0.2 eV within a host all had the right sign. Ten widths in GaN were within 11% on average, but their order was unreliable.", "cross_sections": "Missed badly. 30 of 44 got a value. The 16 that release under three times their relaxation energy were off by a median factor of 10, and by up to 10⁵. The other 14 were off by a median factor of about 6,000, and by up to 10¹⁰ or more, nearly all too low, as were all 7 at attractive centres.", "barriers": "Missed. The cross-sections' own had a value for only 11, which missed by 0.02 eV on average, or as much as their size. Of the 16 classical barriers on the curves, 8 were under 0.1 eV, and the rest were 0.12 to 2.3 eV. So a high barrier or a small cross-section here doesn't show that the real capture is slow."}, "known_error": "A random sample, of 69 levels of 25 defects, was repeated in HSE06 in a cell about twice as large, at one k-point. In gaps over 2 eV the levels moved by 0.3% of the gap on average, the relaxation energies by 1.5% of their mean and the barriers by 5% of theirs. In narrower gaps those were 1.3%, 7% and 27%, the last mostly in a few cases. Cross-sections typically moved under twofold, but at worst by over 10⁵ (in Ge). By the later, fuller set of those repeats, about one in nine distances between the minima, and one in seven Huang–Rhys factors, moved by 10% or more. Searching 26 crossings in all coordinates changed their barriers by about 20% of their mean, and lowered 5 by over 0.1 eV. In a small cell, VASP's HSE06 repeated 172 sums of the two relaxation energies to 0.3% of their mean in the wider gaps, and to 0.5% in the narrower. In one more it ended in another electronic state, and was 55% higher. A barrier that rests on an extended curve is rough. Searching 61 defects again, with three times the random moves, found a lower state at 7 of their 183 stable charges (4%).", "definitions": "Q is the mass-weighted distance along the straight line from the higher charge's minimum (x = 0) to the lower's (x = 1). A charge's relaxation energy is its energy at the other's structure above its own minimum. Its phonon energy is from the cell's curvature along Q about that minimum, and its Huang–Rhys factor counts the phonons in its relaxation. A barrier on the curves is the least classical energy at which the two states meet, with the carrier at its band's edge. Tunnelling or a crossing off the line can make a real activation energy far lower, and a repulsive centre's field adds to it. Marcus's is (released − λ)²/4λ, for the mean relaxation energy λ, where the two are within twofold. A capture is inverted if it releases more than the final charge's relaxation energy. Light's energies are vertical ones, between the level and that band's edge. They're given where they lie in the gap and both charges keep the carrier on the defect, and don't show that it glows. A width is at half height, for a Gaussian. It takes one vibration along the line for all those in the cell, and so is narrower than they would give wherever soft and stiff ones both take part. A cross-section is for direct capture by many phonons alone, into one final structure, and is the coefficient over √(3kT/m), with the density-of-states mass. It leaves out capture through excited or hydrogen-like states, other vibrations, Auger capture and light, so a real one can be far larger. The carrier is taken to be in its band, though many oxides trap holes by themselves. A host's atom between the sites, with an empty site beside it, has sometimes just swung aside by about 1 Å, with its bonds whole. A small v is a vacancy.", "notes_with_values_in_HSE06_unless_they_name_another_method": ["In this host HSE06 traps a hole with no defect, about 0.11 eV from its band's edge. So a defect binds one only by as much as its level is deeper than that.", "Some of these results are doubtful; see the notes after them."], "band_gap_eV": {"HSE06": 5.72, "DD-r²SCAN": 6.58, "HISS": 6.58, "r²SCAN": 4.59}, "level_above_valence_band_eV": {"HSE06": 0.87, "DD-r²SCAN": 1.36, "HISS": 1.42, "r²SCAN": 0.2}, "distance_between_the_minima_u½Å": {"HSE06": 3.24, "DD-r²SCAN": 3.32, "HISS": 3.35, "r²SCAN": 2.88}, "longest_move_of_an_atom_Å": {"HSE06": 0.24, "DD-r²SCAN": 0.23, "HISS": 0.22, "r²SCAN": 0.22}, "part_of_each_relaxation_energy_from_ions_beyond_the_cell_eV": 0.28, "states": [{"charge": 0, "net_spin_μB": 1, "structure_in_HSE06": "One O lies between the sites, with 1 O at 1.45 Å, 1 Al at 1.89 Å and 2 Hf at 2.17 to 2.82 Å. One Mg lies on a 7-fold site of Hf, with 6 O at 2.07 to 2.20 Å. One Al lies 0.47 Å from a 7-fold site of Hf, with 5 O at 1.78 to 1.98 Å.", "relaxation_is_a_rough_one_from_an_extended_curve_in": "HSE06, DD-r²SCAN and r²SCAN", "relaxation_energy_eV": {"HSE06": 1.18, "DD-r²SCAN": 1.39, "HISS": 1.51, "r²SCAN": 1.02}, "phonon_energy_meV": {"HSE06": 29, "DD-r²SCAN": 30, "HISS": 30, "r²SCAN": 24}, "Huang_Rhys_factor": {"HSE06": 34.0, "DD-r²SCAN": 41.0, "HISS": 44.0, "r²SCAN": 33.0}}, {"charge": -1, "net_spin_μB": 0, "structure_in_HSE06": "One O lies between the sites, with 1 O at 1.45 Å, 1 Al at 1.89 Å and 2 Hf at 2.18 to 2.82 Å. One Mg lies on a 7-fold site of Hf, with 6 O at 2.05 to 2.28 Å. One Al lies 0.47 Å from a 7-fold site of Hf, with 5 O at 1.79 to 1.99 Å. A 3-fold site of O is empty, 1.18 Å from the O, 2.26 Å from the Mg and 2.42 Å from the Al.", "relaxation_energy_eV": {"HSE06": 1.52, "DD-r²SCAN": 1.59, "HISS": 1.65, "r²SCAN": 1.25}, "phonon_energy_meV": {"HSE06": 32, "DD-r²SCAN": 33, "HISS": 33, "r²SCAN": 32}, "Huang_Rhys_factor": {"HSE06": 42.0, "DD-r²SCAN": 43.0, "HISS": 44.0, "r²SCAN": 34.0}}], "electron_capture": {"reaction": "Al_Hf–Mg_Hf(0) + e⁻ → Al_Hf–Mg_Hf(-1)", "centre": "neutral", "energy_released_eV": {"HSE06": 4.85, "DD-r²SCAN": 5.22, "HISS": 5.16, "r²SCAN": 4.38}, "Marcus's_barrier_eV": {"HSE06": 2.28, "DD-r²SCAN": 2.34, "HISS": 2.03, "r²SCAN": 2.32}, "emitted_light_eV": {"HSE06": 3.33, "DD-r²SCAN": 3.63, "HISS": 3.51, "r²SCAN": 3.13}, "its_width_at_0_K_eV": {"HSE06": 0.59, "DD-r²SCAN": 0.59, "HISS": 0.6, "r²SCAN": 0.58}, "doubts_on_the_cross_section": "In HSE06 the capture releases over three times its relaxation energy, where one vibration gives far too little, and other routes usually take over. The coupling along the line is very weak, as it is where symmetry forbids it, so other vibrations, or a band just past the edge, may carry the capture.", "direct_multiphonon_cross_section_at_300_K_cm²": {"HSE06": "under 1e-24", "DD-r²SCAN": "under 1e-24", "HISS": "under 1e-24", "r²SCAN": "under 1e-24"}, "in_HSE06": {"coupling_eV_per_u½Å": 0.0028, "coupling_taken_at": "Al_Hf–Mg_Hf(0)", "Sommerfeld_factor_at_300_K": 1.0}}, "hole_capture": {"reaction": "Al_Hf–Mg_Hf(-1) + h⁺ → Al_Hf–Mg_Hf(0)", "centre": "attractive", "energy_released_eV": {"HSE06": 0.87, "DD-r²SCAN": 1.36, "HISS": 1.42, "r²SCAN": 0.2}, "barrier_rests_on_an_extended_curve_in": "HSE06, DD-r²SCAN and r²SCAN", "barrier_on_the_curves_eV": {"HSE06": 0.03, "DD-r²SCAN": 0.0, "HISS": 0.0}, "Marcus's_barrier_eV": {"HSE06": 0.04, "DD-r²SCAN": 0.0, "HISS": 0.0, "r²SCAN": 0.19}, "absorbed_light_that_frees_the_carrier_eV": {"HSE06": 2.39, "DD-r²SCAN": 2.95, "HISS": 3.07, "r²SCAN": 1.45}, "doubts_on_the_cross_section": "A value over 1.4e-14 cm² passes what s-wave scattering allows at 300 K, so it only shows that the capture is very fast.", "direct_multiphonon_cross_section_at_300_K_cm²": {"HSE06": 3.9e-13, "DD-r²SCAN": 9.4e-13, "HISS": 9.1e-13, "r²SCAN": 1e-15}, "its_range_among_the_hybrids_in_decades": 0.4, "in_HSE06": {"coupling_eV_per_u½Å": 0.041, "coupling_taken_at": "Al_Hf–Mg_Hf(0)", "Sommerfeld_factor_at_300_K": 15.0, "coefficient_at_300_K_cm³_per_s": 2.6e-06, "cross_section_cm²": {"150 K": 7.3e-13, "450 K": 2.7e-13}, "its_activation_energy_near_300_K_eV": -0.02}}, "agreement_between_methods": {"the_level_lies": {"in the gap's lower half": "HSE06, DD-r²SCAN, HISS and r²SCAN"}, "the_lower_barrier_on_the_curves_is": {"the hole's": "HSE06, DD-r²SCAN, HISS and r²SCAN"}, "the_electron's_capture_is": {"inverted": "HSE06, DD-r²SCAN, HISS and r²SCAN"}, "the_hole's_capture_is": {"not inverted": "HSE06, DD-r²SCAN, HISS and r²SCAN"}, "range_of_λ_among_the_hybrids_as_percent_of_its_mean": 16}, "atoms_in_HSE06": {"orbital_that_takes_the_carrier": "By Löwdin's projections at x = 0.5 and one k-point, which can make like atoms differ, it has 65% on O11 (mostly p), 9% on O12 (mostly p) and 6% on O9 (mostly p), and 5% on the half of the atoms that is furthest from the defect.", "bonds_and_near_distances_that_change_most_Å_from_0_to_-1": ["O11–Hf3 2.183 → 2.001", "Hf2–O11 2.256 → 2.076", "O10–Mg1 2.151 → 2.284", "O15–Hf3 2.100 → 2.218", "O14–Hf3 2.208 → 2.320", "O11–Mg1 2.157 → 2.048"], "columns": "atom | place at x = 0, in Å from the defect's middle | move to x = 1, in Å | moments at x = 0 and 1, in μB | Bader charges likewise", "nearest_atoms": ["O1 | -1.02 -0.10 -0.45 | 0.00 -0.01 -0.01 | 0.00 0.00 | -0.79 -0.80", "Mg1 | 2.04 1.38 0.02 | -0.08 0.12 0.02 | 0.01 0.00 | 1.77 1.77", "Al1 | -1.07 -1.60 0.69 | -0.01 0.01 0.01 | 0.00 0.00 | 2.59 2.59", "O2 | -2.25 -0.03 -1.23 | -0.01 -0.01 0.01 | 0.00 0.00 | -0.78 -0.78", "O3 | 0.58 -2.29 0.70 | -0.01 0.00 0.00 | 0.00 0.00 | -1.48 -1.49", "O4 | -2.17 -2.73 1.66 | 0.00 -0.01 0.00 | 0.00 0.00 | -1.51 -1.51", "O5 | -0.43 -0.58 2.17 | 0.00 0.00 0.01 | 0.00 0.00 | -1.45 -1.46", "O6 | -1.80 -2.58 -0.88 | 0.00 -0.01 0.00 | 0.00 0.00 | -1.48 -1.48", "O7 | 2.44 -0.08 1.43 | -0.02 0.02 0.00 | 0.00 0.00 | -1.45 -1.45", "O8 | 3.43 2.55 -1.00 | -0.01 0.01 0.00 | 0.00 0.00 | -1.45 -1.45", "O9 | 0.99 2.07 -1.67 | 0.04 -0.07 -0.13 | 0.06 0.00 | -1.38 -1.39", "O10 | 2.89 -0.17 -1.19 | 0.00 -0.01 0.00 | 0.00 0.00 | -1.44 -1.42", "O11 | 0.48 2.65 0.81 | 0.12 0.20 -0.04 | 0.78 0.00 | -0.88 -1.41", "Hf1 | -0.62 1.07 -2.24 | -0.01 -0.01 -0.02 | 0.00 0.00 | 2.76 2.75", "Hf2 | 1.40 3.57 2.65 | -0.06 -0.06 -0.06 | 0.00 0.00 | 2.77 2.76", "O12 | 0.17 2.03 3.26 | -0.02 -0.02 0.09 | 0.08 0.00 | -1.32 -1.36", "Hf3 | -1.19 4.01 0.45 | 0.14 -0.06 0.01 | 0.01 0.00 | 2.76 2.76", "O13 | 0.09 5.39 -0.29 | -0.04 0.10 0.02 | 0.02 0.00 | -1.36 -1.37", "O15 | -2.69 5.11 1.43 | 0.01 -0.01 0.01 | 0.00 0.00 | -1.40 -1.42"]}, "curves_in_HSE06": {"columns": "x | Q in u½Å | the cell's energy in eV above its own minimum, of Al_Hf–Mg_Hf(0) | of Al_Hf–Mg_Hf(-1). Brackets mark a point that the curve leaves out, as one charge's electrons are changing their state there or before it, and a dash one that wasn't obtained.", "points": ["-1.57 | -5.10 | 2.599 | 7.211", "-1.15 | -3.74 | 1.398 | 5.227", "-0.75 | -2.44 | 0.600 | 3.585", "-0.37 | -1.20 | 0.144 | 2.254", "0.00 | 0.00 | 0.000 | 1.238", "0.25 | 0.81 | 0.064 | 0.709", "0.75 | 2.43 | 0.525 | 0.082", "1.00 | 3.24 | (0.726) | 0.000", "1.33 | 4.31 | (0.878) | 0.146", "1.66 | 5.40 | (1.312) | 0.607", "2.00 | 6.49 | (2.081) | 1.404", "2.35 | 7.64 | (3.245) | 2.601"]}, "host_crystal": {"primitive_cell_Å": ["5.1136 0.0000 -0.0068", "0.0000 5.1816 0.0000", "-0.8647 0.0000 5.2237"], "supercell_matrix": [[-1, 2, -1], [1, 2, 1], [2, -1, -1]], "nearest_image_Å": 12.4, "means_over_directions_in_r²SCAN": {"optical_permittivity": 4.55, "static_permittivity": 17.6, "mean_longitudinal_optical_phonon_meV": 83}, "masses_of_one_band_and_valley_in_HSE06": {"electron": {"density_of_states": 1.6, "harmonic_mean": 1.3}, "hole": {"density_of_states": 3.1, "harmonic_mean": 2.7}}}, "notes_on_the_results": {"notes_with_values_in_HSE06_unless_they_name_another_method": ["The search for starts, in HSE06 or r²SCAN, met a state well under its own lowest Al_Hf–Mg_Hf(0), at this charge or another, in which the host had rearranged further or another defect had formed. That state wasn't taken as a start."]}, "run_times": ["HSE06 relaxation and search for lower electronic states in our DFT code, 3 runs (144 atoms): 31 to 43 s each on one H100.", "HSE06 in our DFT code: both charges' relaxations, the points of both curves, and the searches for lower electronic states (144 atoms): 246 s on one H100.", "HSE06 relaxation of the perfect supercell, and band edges in the primitive cell, in our DFT code (144 atoms): 19 s on one H200.", "HSE06 electron–phonon couplings with the band edges in our DFT code (144 atoms): 124 s on one H100.", "DD-r²SCAN in our DFT code: both charges' relaxations, the points of both curves, and the searches for lower electronic states (144 atoms): 346 s on one H100.", "DD-r²SCAN relaxation of the perfect supercell, and band edges in the primitive cell, in our DFT code (144 atoms): 17 s on one H200.", "HISS in our DFT code: both charges' relaxations, the points of both curves, and the searches for lower electronic states (144 atoms): 343 s on one H100.", "HISS relaxation of the perfect supercell, and band edges in the primitive cell, in our DFT code (144 atoms): 49 s on one H200.", "r²SCAN in our DFT code: both charges' relaxations, the points of both curves, and the searches for lower electronic states (144 atoms): 1,429 s on 32 vCPUs (AMD EPYC 9755).", "r²SCAN relaxation of the perfect supercell, and band edges in the primitive cell, in our DFT code (144 atoms): 20 s on 32 vCPUs (AMD EPYC)."]}